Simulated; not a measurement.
{"series": "Selective deposition: each inhibitor on β-Si₃N₄(0001) with 6.0 Si–H and 6.0 NH per nm²", "what_changes": "the inhibitor", "about": "These values are gathered from the members' own records, and the series may have further members that aren't given here. A pair of members is compared in the methods that have both. The methods disagree on it if two put it in opposite orders, each by more than any stated margin, and it's otherwise too close to tell if one is within that margin. Signs are counted likewise. A percentage is null where the mean size is within the margin. Agreement between methods doesn't show that they're right.", "quantities": [{"quantity": "the whole molecule's adsorption energy, in eV", "methods_and_checks": ["Plane-wave PAW DFT on slabs in the DFT code. Learned potentials proposed the structures, r²SCAN+rVV10 converged them, and any other method is a single point on those. Energies have no zero-point terms. The fastest of the searched reactions is taken for each member, by transition-state theory at 250 °C and 10 Pa, so its sort can change along the series. No rate can exceed the gas's collisions with a site. A star marks what is bound to the surface, and an amorphous face is one small patch, whose sites may not be typical. A product can fall back until its by-product leaves, or until a further step uses it up, which is assumed to take a second. An H atom that splits off an arriving molecule on a metal is assumed not to return. This method's transition states missed our check against measurements: r²SCAN+rVV10 put 18 of 19, mostly of small molecules on silicon and metals, lower against the gas than experiments do, and was off by 0.38 eV on average (76% of their mean size, or 3.7 decades in a rate at 250 °C), and rev-vdW-DF2 by 0.30 eV (59%). A second check judged r²SCAN+rVV10's mean errors by pass marks that we fixed beforehand. Its measurements are mostly of small molecules, and its desorptions mostly of weakly bound ones, near 200 K. The 55 free-energy barriers to desorption from metals were 22% off, mostly too high, which passes, but is no better than guessing one value for all (rev-vdW-DF2 was 30% off, mostly too low, and misses). Without Au and Ag r²SCAN+rVV10's error is 32%, which would miss. The 31 on bare oxides and graphite were 18% off, which passes (rev-vdW-DF2 was 29% off, and misses). The 20 prefactors of desorption were 1.5 decades off, mostly too high, which only just passes, but is no better than guessing one value for all. The 16 free-energy barriers to a first reaction on metals were 26% off, mostly too low, which misses (rev-vdW-DF2 was 26% off, mostly too low, and misses). The 14 free-energy barriers to a layer's decomposition on metals were 51% off, mostly too high, which misses, and is no better than guessing one value for all (rev-vdW-DF2 was 50% off, and misses). The worst was four times too high, in a perfect layer that left its fragments no free site, and 3 more layers gave no value. The 10 chances that a precursor reacts at a collision were 4.2 decades off, too high in 8, which misses, and is no better than guessing one value for all (rev-vdW-DF2 was 4.0 decades off, too high in 8, and misses). About half of those references are our estimates from the dose that saturates a face, whereas the calculation is for its best site. The 12 chances that H₂ or CH₄ reacts at a collision with a metal were 1.6 decades off, too high in 12, which passes (rev-vdW-DF2 was 1.0 decades off, too high in 10, and passes). The 43 full layers' densities were 27% off, which misses. On metals the outcome was right for 42 of 43 molecules that react on heating, and 18 of 27 that leave whole, which misses. Another 5 of its slowest cases hadn't ended. No rate was checked for a precursor of Mo, Ru or Hf, on a native oxide, or for any precursor on a layer. These are calculated steps on ideal slabs, and no forecast of whether or where a film grows, even where the methods agree. A rule that we built on such steps called 22 of 50 published cases of selective deposition rightly (44%), where always saying “no selectivity” gets 25."], "members": [{"member": "BuSH [butanethiol]", "r²SCAN+rVV10": -0.56, "rev-vdW-DF2": -0.53, "optB88-vdW": -0.68, "HSE06-D3(BJ)": -0.67, "ωB97M-V": -0.63}, {"member": "SiMe₃(NMe₂) [(dimethylamino)trimethylsilane]", "r²SCAN+rVV10": -0.56, "rev-vdW-DF2": -0.53, "optB88-vdW": -0.72, "HSE06-D3(BJ)": -0.69, "ωB97M-V": -0.66}, {"member": "aniline", "r²SCAN+rVV10": -0.63, "rev-vdW-DF2": -0.6, "optB88-vdW": -0.75, "HSE06-D3(BJ)": -0.75, "ωB97M-V": -0.71}], "agreement": {"margin": 0.03, "all methods": {"on_each_member's_sign": {"agree": 3, "disagree": 0}, "on_each_pair's_order": {"agree": 1, "disagree": 0, "too_close_to_tell": 2}}, "rev-vdW-DF2 against r²SCAN+rVV10": {"on_each_member's_sign": {"agree": 3, "disagree": 0}, "on_each_pair's_order": {"agree": 2, "disagree": 0, "too_close_to_tell": 1}, "mean_difference": 0.03, "mean_absolute_difference_as_percent_of_the_mean_size": 5.1, "mean_absolute_difference_in_changes_between_members_as_percent_of_their_mean_size": 0.0}, "optB88-vdW against r²SCAN+rVV10": {"on_each_member's_sign": {"agree": 3, "disagree": 0}, "on_each_pair's_order": {"agree": 1, "disagree": 0, "too_close_to_tell": 2}, "mean_difference": -0.133, "mean_absolute_difference_as_percent_of_the_mean_size": 22.9, "mean_absolute_difference_in_changes_between_members_as_percent_of_their_mean_size": 57.1}, "HSE06-D3(BJ) against r²SCAN+rVV10": {"on_each_member's_sign": {"agree": 3, "disagree": 0}, "on_each_pair's_order": {"agree": 2, "disagree": 0, "too_close_to_tell": 1}, "mean_difference": -0.12, "mean_absolute_difference_as_percent_of_the_mean_size": 20.6, "mean_absolute_difference_in_changes_between_members_as_percent_of_their_mean_size": 28.6}, "ωB97M-V against r²SCAN+rVV10": {"on_each_member's_sign": {"agree": 3, "disagree": 0}, "on_each_pair's_order": {"agree": 2, "disagree": 0, "too_close_to_tell": 1}, "mean_difference": -0.0833, "mean_absolute_difference_as_percent_of_the_mean_size": 14.3, "mean_absolute_difference_in_changes_between_members_as_percent_of_their_mean_size": 42.9}}}, {"quantity": "the energy of the fastest reaction's top, from the reactants, in eV", "methods_and_checks": ["Plane-wave PAW DFT on slabs in the DFT code. Learned potentials proposed the structures, r²SCAN+rVV10 converged them, and any other method is a single point on those. Energies have no zero-point terms. The fastest of the searched reactions is taken for each member, by transition-state theory at 250 °C and 10 Pa, so its sort can change along the series. No rate can exceed the gas's collisions with a site. A star marks what is bound to the surface, and an amorphous face is one small patch, whose sites may not be typical. A product can fall back until its by-product leaves, or until a further step uses it up, which is assumed to take a second. An H atom that splits off an arriving molecule on a metal is assumed not to return. This method's transition states missed our check against measurements: r²SCAN+rVV10 put 18 of 19, mostly of small molecules on silicon and metals, lower against the gas than experiments do, and was off by 0.38 eV on average (76% of their mean size, or 3.7 decades in a rate at 250 °C), and rev-vdW-DF2 by 0.30 eV (59%). A second check judged r²SCAN+rVV10's mean errors by pass marks that we fixed beforehand. Its measurements are mostly of small molecules, and its desorptions mostly of weakly bound ones, near 200 K. The 55 free-energy barriers to desorption from metals were 22% off, mostly too high, which passes, but is no better than guessing one value for all (rev-vdW-DF2 was 30% off, mostly too low, and misses). Without Au and Ag r²SCAN+rVV10's error is 32%, which would miss. The 31 on bare oxides and graphite were 18% off, which passes (rev-vdW-DF2 was 29% off, and misses). The 20 prefactors of desorption were 1.5 decades off, mostly too high, which only just passes, but is no better than guessing one value for all. The 16 free-energy barriers to a first reaction on metals were 26% off, mostly too low, which misses (rev-vdW-DF2 was 26% off, mostly too low, and misses). The 14 free-energy barriers to a layer's decomposition on metals were 51% off, mostly too high, which misses, and is no better than guessing one value for all (rev-vdW-DF2 was 50% off, and misses). The worst was four times too high, in a perfect layer that left its fragments no free site, and 3 more layers gave no value. The 10 chances that a precursor reacts at a collision were 4.2 decades off, too high in 8, which misses, and is no better than guessing one value for all (rev-vdW-DF2 was 4.0 decades off, too high in 8, and misses). About half of those references are our estimates from the dose that saturates a face, whereas the calculation is for its best site. The 12 chances that H₂ or CH₄ reacts at a collision with a metal were 1.6 decades off, too high in 12, which passes (rev-vdW-DF2 was 1.0 decades off, too high in 10, and passes). The 43 full layers' densities were 27% off, which misses. On metals the outcome was right for 42 of 43 molecules that react on heating, and 18 of 27 that leave whole, which misses. Another 5 of its slowest cases hadn't ended. No rate was checked for a precursor of Mo, Ru or Hf, on a native oxide, or for any precursor on a layer. These are calculated steps on ideal slabs, and no forecast of whether or where a film grows, even where the methods agree. A rule that we built on such steps called 22 of 50 published cases of selective deposition rightly (44%), where always saying “no selectivity” gets 25."], "members": [{"member": "BuSH [butanethiol]", "note": "Si–H* + BuSH → Si–SBu* + H₂.", "r²SCAN+rVV10": 1.46, "rev-vdW-DF2": 1.47, "optB88-vdW": 1.41, "HSE06-D3(BJ)": 1.41, "ωB97M-V": 1.68}, {"member": "SiMe₃(NMe₂) [(dimethylamino)trimethylsilane]", "note": "Si–H* + SiMe₃(NMe₂) → Si–NMe₂* + SiHMe₃.", "r²SCAN+rVV10": 1.61, "rev-vdW-DF2": 1.65, "optB88-vdW": 1.52, "HSE06-D3(BJ)": 1.45, "ωB97M-V": 1.53}, {"member": "aniline", "note": "Si–H* + aniline → Si–NHPh* + H₂. Another reaction is quicker, but mostly turns back (aniline → NHPh* + H*, by N–H scission, opening one of the face's Si–N bonds).", "r²SCAN+rVV10": 1.69, "rev-vdW-DF2": 1.68, "optB88-vdW": 1.64, "HSE06-D3(BJ)": 1.63, "ωB97M-V": 1.8}], "agreement": {"margin": 0.03, "all methods": {"on_each_member's_sign": {"agree": 3, "disagree": 0}, "on_each_pair's_order": {"agree": 1, "disagree": 1, "too_close_to_tell": 1}}, "rev-vdW-DF2 against r²SCAN+rVV10": {"on_each_member's_sign": {"agree": 3, "disagree": 0}, "on_each_pair's_order": {"agree": 2, "disagree": 0, "too_close_to_tell": 1}, "mean_difference": 0.0133, "mean_absolute_difference_as_percent_of_the_mean_size": 1.3, "mean_absolute_difference_in_changes_between_members_as_percent_of_their_mean_size": 21.7}, "optB88-vdW against r²SCAN+rVV10": {"on_each_member's_sign": {"agree": 3, "disagree": 0}, "on_each_pair's_order": {"agree": 3, "disagree": 0}, "mean_difference": -0.0633, "mean_absolute_difference_as_percent_of_the_mean_size": 4.0, "mean_absolute_difference_in_changes_between_members_as_percent_of_their_mean_size": 17.4}, "HSE06-D3(BJ) against r²SCAN+rVV10": {"on_each_member's_sign": {"agree": 3, "disagree": 0}, "on_each_pair's_order": {"agree": 3, "disagree": 0}, "mean_difference": -0.09, "mean_absolute_difference_as_percent_of_the_mean_size": 5.7, "mean_absolute_difference_in_changes_between_members_as_percent_of_their_mean_size": 47.8}, "ωB97M-V against r²SCAN+rVV10": {"on_each_member's_sign": {"agree": 3, "disagree": 0}, "on_each_pair's_order": {"agree": 2, "disagree": 1}, "mean_difference": 0.0833, "mean_absolute_difference_as_percent_of_the_mean_size": 8.6, "mean_absolute_difference_in_changes_between_members_as_percent_of_their_mean_size": 130.4}}}, {"quantity": "the fastest reaction's barrier from the bound molecule, in eV", "methods_and_checks": ["Plane-wave PAW DFT on slabs in the DFT code. Learned potentials proposed the structures, r²SCAN+rVV10 converged them, and any other method is a single point on those. Energies have no zero-point terms. The fastest of the searched reactions is taken for each member, by transition-state theory at 250 °C and 10 Pa, so its sort can change along the series. No rate can exceed the gas's collisions with a site. A star marks what is bound to the surface, and an amorphous face is one small patch, whose sites may not be typical. A product can fall back until its by-product leaves, or until a further step uses it up, which is assumed to take a second. An H atom that splits off an arriving molecule on a metal is assumed not to return. This method's transition states missed our check against measurements: r²SCAN+rVV10 put 18 of 19, mostly of small molecules on silicon and metals, lower against the gas than experiments do, and was off by 0.38 eV on average (76% of their mean size, or 3.7 decades in a rate at 250 °C), and rev-vdW-DF2 by 0.30 eV (59%). A second check judged r²SCAN+rVV10's mean errors by pass marks that we fixed beforehand. Its measurements are mostly of small molecules, and its desorptions mostly of weakly bound ones, near 200 K. The 55 free-energy barriers to desorption from metals were 22% off, mostly too high, which passes, but is no better than guessing one value for all (rev-vdW-DF2 was 30% off, mostly too low, and misses). Without Au and Ag r²SCAN+rVV10's error is 32%, which would miss. The 31 on bare oxides and graphite were 18% off, which passes (rev-vdW-DF2 was 29% off, and misses). The 20 prefactors of desorption were 1.5 decades off, mostly too high, which only just passes, but is no better than guessing one value for all. The 16 free-energy barriers to a first reaction on metals were 26% off, mostly too low, which misses (rev-vdW-DF2 was 26% off, mostly too low, and misses). The 14 free-energy barriers to a layer's decomposition on metals were 51% off, mostly too high, which misses, and is no better than guessing one value for all (rev-vdW-DF2 was 50% off, and misses). The worst was four times too high, in a perfect layer that left its fragments no free site, and 3 more layers gave no value. The 10 chances that a precursor reacts at a collision were 4.2 decades off, too high in 8, which misses, and is no better than guessing one value for all (rev-vdW-DF2 was 4.0 decades off, too high in 8, and misses). About half of those references are our estimates from the dose that saturates a face, whereas the calculation is for its best site. The 12 chances that H₂ or CH₄ reacts at a collision with a metal were 1.6 decades off, too high in 12, which passes (rev-vdW-DF2 was 1.0 decades off, too high in 10, and passes). The 43 full layers' densities were 27% off, which misses. On metals the outcome was right for 42 of 43 molecules that react on heating, and 18 of 27 that leave whole, which misses. Another 5 of its slowest cases hadn't ended. No rate was checked for a precursor of Mo, Ru or Hf, on a native oxide, or for any precursor on a layer. These are calculated steps on ideal slabs, and no forecast of whether or where a film grows, even where the methods agree. A rule that we built on such steps called 22 of 50 published cases of selective deposition rightly (44%), where always saying “no selectivity” gets 25."], "members": [{"member": "BuSH [butanethiol]", "note": "Si–H* + BuSH → Si–SBu* + H₂.", "r²SCAN+rVV10": 2.02, "rev-vdW-DF2": 1.99, "optB88-vdW": 2.09, "HSE06-D3(BJ)": 2.08, "ωB97M-V": 2.31}, {"member": "SiMe₃(NMe₂) [(dimethylamino)trimethylsilane]", "note": "Si–H* + SiMe₃(NMe₂) → Si–NMe₂* + SiHMe₃.", "r²SCAN+rVV10": 2.17, "rev-vdW-DF2": 2.17, "optB88-vdW": 2.24, "HSE06-D3(BJ)": 2.14, "ωB97M-V": 2.2}, {"member": "aniline", "note": "Si–H* + aniline → Si–NHPh* + H₂. Another reaction is quicker, but mostly turns back (aniline → NHPh* + H*, by N–H scission, opening one of the face's Si–N bonds).", "r²SCAN+rVV10": 2.32, "rev-vdW-DF2": 2.28, "optB88-vdW": 2.39, "HSE06-D3(BJ)": 2.38, "ωB97M-V": 2.51}], "agreement": {"margin": 0.03, "all methods": {"on_each_member's_sign": {"agree": 3, "disagree": 0}, "on_each_pair's_order": {"agree": 2, "disagree": 1}}, "rev-vdW-DF2 against r²SCAN+rVV10": {"on_each_member's_sign": {"agree": 3, "disagree": 0}, "on_each_pair's_order": {"agree": 3, "disagree": 0}, "mean_difference": -0.0233, "mean_absolute_difference_as_percent_of_the_mean_size": 1.1, "mean_absolute_difference_in_changes_between_members_as_percent_of_their_mean_size": 13.3}, "optB88-vdW against r²SCAN+rVV10": {"on_each_member's_sign": {"agree": 3, "disagree": 0}, "on_each_pair's_order": {"agree": 3, "disagree": 0}, "mean_difference": 0.07, "mean_absolute_difference_as_percent_of_the_mean_size": 3.2, "mean_absolute_difference_in_changes_between_members_as_percent_of_their_mean_size": 0.0}, "HSE06-D3(BJ) against r²SCAN+rVV10": {"on_each_member's_sign": {"agree": 3, "disagree": 0}, "on_each_pair's_order": {"agree": 3, "disagree": 0}, "mean_difference": 0.03, "mean_absolute_difference_as_percent_of_the_mean_size": 2.3, "mean_absolute_difference_in_changes_between_members_as_percent_of_their_mean_size": 30.0}, "ωB97M-V against r²SCAN+rVV10": {"on_each_member's_sign": {"agree": 3, "disagree": 0}, "on_each_pair's_order": {"agree": 2, "disagree": 1}, "mean_difference": 0.17, "mean_absolute_difference_as_percent_of_the_mean_size": 7.8, "mean_absolute_difference_in_changes_between_members_as_percent_of_their_mean_size": 86.7}}}, {"quantity": "the fastest reaction's effective free-energy barrier G at 250 °C and 10 Pa, in eV, such that its rate for a site is (kT/h) exp(−G/kT)", "methods_and_checks": ["Plane-wave PAW DFT on slabs in the DFT code. Learned potentials proposed the structures, r²SCAN+rVV10 converged them, and any other method is a single point on those. Energies have no zero-point terms. The fastest of the searched reactions is taken for each member, by transition-state theory at 250 °C and 10 Pa, so its sort can change along the series. No rate can exceed the gas's collisions with a site. A star marks what is bound to the surface, and an amorphous face is one small patch, whose sites may not be typical. A product can fall back until its by-product leaves, or until a further step uses it up, which is assumed to take a second. An H atom that splits off an arriving molecule on a metal is assumed not to return. This method's transition states missed our check against measurements: r²SCAN+rVV10 put 18 of 19, mostly of small molecules on silicon and metals, lower against the gas than experiments do, and was off by 0.38 eV on average (76% of their mean size, or 3.7 decades in a rate at 250 °C), and rev-vdW-DF2 by 0.30 eV (59%). A second check judged r²SCAN+rVV10's mean errors by pass marks that we fixed beforehand. Its measurements are mostly of small molecules, and its desorptions mostly of weakly bound ones, near 200 K. The 55 free-energy barriers to desorption from metals were 22% off, mostly too high, which passes, but is no better than guessing one value for all (rev-vdW-DF2 was 30% off, mostly too low, and misses). Without Au and Ag r²SCAN+rVV10's error is 32%, which would miss. The 31 on bare oxides and graphite were 18% off, which passes (rev-vdW-DF2 was 29% off, and misses). The 20 prefactors of desorption were 1.5 decades off, mostly too high, which only just passes, but is no better than guessing one value for all. The 16 free-energy barriers to a first reaction on metals were 26% off, mostly too low, which misses (rev-vdW-DF2 was 26% off, mostly too low, and misses). The 14 free-energy barriers to a layer's decomposition on metals were 51% off, mostly too high, which misses, and is no better than guessing one value for all (rev-vdW-DF2 was 50% off, and misses). The worst was four times too high, in a perfect layer that left its fragments no free site, and 3 more layers gave no value. The 10 chances that a precursor reacts at a collision were 4.2 decades off, too high in 8, which misses, and is no better than guessing one value for all (rev-vdW-DF2 was 4.0 decades off, too high in 8, and misses). About half of those references are our estimates from the dose that saturates a face, whereas the calculation is for its best site. The 12 chances that H₂ or CH₄ reacts at a collision with a metal were 1.6 decades off, too high in 12, which passes (rev-vdW-DF2 was 1.0 decades off, too high in 10, and passes). The 43 full layers' densities were 27% off, which misses. On metals the outcome was right for 42 of 43 molecules that react on heating, and 18 of 27 that leave whole, which misses. Another 5 of its slowest cases hadn't ended. No rate was checked for a precursor of Mo, Ru or Hf, on a native oxide, or for any precursor on a layer. These are calculated steps on ideal slabs, and no forecast of whether or where a film grows, even where the methods agree. A rule that we built on such steps called 22 of 50 published cases of selective deposition rightly (44%), where always saying “no selectivity” gets 25."], "members": [{"member": "BuSH [butanethiol]", "note": "Si–H* + BuSH → Si–SBu* + H₂. In r²SCAN+rVV10 that rate is 10^-15.2 s⁻¹.", "r²SCAN+rVV10": 2.93, "rev-vdW-DF2": 2.93, "optB88-vdW": 2.88, "HSE06-D3(BJ)": 2.88, "ωB97M-V": 3.15}, {"member": "SiMe₃(NMe₂) [(dimethylamino)trimethylsilane]", "note": "Si–H* + SiMe₃(NMe₂) → Si–NMe₂* + SiHMe₃. In r²SCAN+rVV10 that rate is 10^-19.6 s⁻¹.", "r²SCAN+rVV10": 3.39, "rev-vdW-DF2": 3.43, "optB88-vdW": 3.3, "HSE06-D3(BJ)": 3.23, "ωB97M-V": 3.32}, {"member": "aniline", "note": "Si–H* + aniline → Si–NHPh* + H₂. Another reaction is quicker, but mostly turns back (aniline → NHPh* + H*, by N–H scission, opening one of the face's Si–N bonds). In r²SCAN+rVV10 that rate is 10^-16.5 s⁻¹.", "r²SCAN+rVV10": 3.06, "rev-vdW-DF2": 3.05, "optB88-vdW": 3.01, "HSE06-D3(BJ)": 3.0, "ωB97M-V": 3.18}], "agreement": {"margin": 0.05, "all methods": {"on_each_member's_sign": {"agree": 3, "disagree": 0}, "on_each_pair's_order": {"agree": 2, "disagree": 0, "too_close_to_tell": 1}}, "rev-vdW-DF2 against r²SCAN+rVV10": {"on_each_member's_sign": {"agree": 3, "disagree": 0}, "on_each_pair's_order": {"agree": 3, "disagree": 0}, "mean_difference": 0.01, "mean_absolute_difference_as_percent_of_the_mean_size": 0.5, "mean_absolute_difference_in_changes_between_members_as_percent_of_their_mean_size": 10.9}, "optB88-vdW against r²SCAN+rVV10": {"on_each_member's_sign": {"agree": 3, "disagree": 0}, "on_each_pair's_order": {"agree": 3, "disagree": 0}, "mean_difference": -0.0633, "mean_absolute_difference_as_percent_of_the_mean_size": 2.0, "mean_absolute_difference_in_changes_between_members_as_percent_of_their_mean_size": 8.7}, "HSE06-D3(BJ) against r²SCAN+rVV10": {"on_each_member's_sign": {"agree": 3, "disagree": 0}, "on_each_pair's_order": {"agree": 3, "disagree": 0}, "mean_difference": -0.09, "mean_absolute_difference_as_percent_of_the_mean_size": 2.9, "mean_absolute_difference_in_changes_between_members_as_percent_of_their_mean_size": 23.9}, "ωB97M-V against r²SCAN+rVV10": {"on_each_member's_sign": {"agree": 3, "disagree": 0}, "on_each_pair's_order": {"agree": 2, "disagree": 0, "too_close_to_tell": 1}, "mean_difference": 0.09, "mean_absolute_difference_as_percent_of_the_mean_size": 4.4, "mean_absolute_difference_in_changes_between_members_as_percent_of_their_mean_size": 63.0}}}]}